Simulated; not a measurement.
{"formula": "TaNbMo2", "space_group": "P4/mmm", "property": "orbital make-up of the electronic states", "method": {"name": "r²SCAN, with Löwdin's projections of the states", "program": "our DFT code", "known_error": "In our tests on 61 crystals, our DFT code and VASP agreed within 0.05 eV on a centre and 1 point on a share nine times in ten, but another choice of orbitals often changes a share by 10 to 60% of itself, and typically moves a centre by 0.1 eV, or by 0.3 for an early metal's d and 0.7 for a metal's p."}, "notes": ["Our DFT code projects the states on free atoms' orbitals, made orthogonal by Löwdin's method, and our own script averages over energy, so counts and shares are approximate.", "A shell's centre is the mean energy of the middle 80% of its filled states, over all its element's atoms, and its marks are the means around their 10% and 90% points. Its count includes its share of the bonds, so a formally empty shell has one too.", "Energies are from the Fermi level, and states are counted down to −17 eV. A shell may have gaps between its marks, so its centre is a mean and needn't be a level. Weight in a distant band can pull a mark far out, and the centre too.", "Densities of states are of both spins, and are converged to about 5%, except beside narrow peaks and in dips. Those at the Fermi level are averaged over about 0.1 eV, so beside a steep edge they take in its tail.", "The rest of the states lies in shells that aren't named, such as most elements' outer s, or in no orbital, as between the atoms. Most metals' empty p shells aren't projected on, so their neighbours' counts and shares take in part of that weight.", "These states are calculated without spin–orbit coupling, which would split Ta 5d."], "structure": {"cell": {"a": 4.551, "c": 3.216}, "sites": [["Ta", "1a", 0, 0, 0], ["Nb", "1c", 0.5, 0.5, 0], ["Mo", "2e", 0, 0.5, 0.5]], "relaxed_in": "r²SCAN", "starting_structure": "a calculated one from the Alexandria database"}, "values": {"filled_shells": {"Ta 5d": {"electrons_per_atom": 3.9, "centre_eV": -2.04, "lower_mark_eV": -3.8, "upper_mark_eV": -0.5}, "Nb 4d": {"electrons_per_atom": 4.2, "centre_eV": -2.08, "lower_mark_eV": -3.9, "upper_mark_eV": -0.5}, "Mo 4d": {"electrons_per_atom": 5.3, "centre_eV": -1.98, "lower_mark_eV": -3.8, "upper_mark_eV": -0.5}}, "states_at_the_fermi_level_per_eV_per_atom": 0.55, "mean_states_per_eV_per_atom_in_ranges_from_the_fermi_level": {"−1.5 to 0 eV": 1.27, "−0.3 to 0 eV": 0.8, "0 to 0.3 eV": 0.53, "0 to 1.5 eV": 0.43}, "shares_at_the_fermi_level_percent": {"Mo 4d": 48, "Nb 4d": 16, "Ta 5d": 16, "the rest": 20}, "states_at_the_fermi_level_per_eV_per_atom_of_its_element": {"Ta 5d": 0.35, "Nb 4d": 0.36, "Mo 4d": 0.53}}, "ground_state": {"method": "r²SCAN", "program": "our DFT code", "energy_above_hull_meV_per_atom": 2, "magnetic_order": "none"}, "notes_on_the_results": {"notes": ["Within 1.5 eV of the Fermi level the density of states, per eV and atom and averaged over about 0.1 eV, is highest (1.85) at −0.70 eV. It stays above half of that from −2.33 to −0.23 eV, which reaches beyond those 1.5 eV. Within 1.5 eV of the Fermi level it is lowest (0.25) at +1.10 eV."]}, "run_times": {"this_property": ["Our DFT code, r²SCAN single point with density of states (4 atoms, 704 k-points, 4,500-point k-mesh for the density of states): 23 s on 4 vCPUs (AMD EPYC)."]}}